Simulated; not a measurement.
{"formula": "C15H10BF2NO", "space_group": "P-1", "property": "effective masses", "method": {"name": "r²SCAN+rVV10 without spin–orbit coupling or phonons, as the bare bands' conductivity masses, averaged over each edge's carriers at 300 K", "program": "The DFT code and BoltzTraP2 26.3.1"}, "notes": ["A carrier's mass is the harmonic mean over directions.", "The distance to the next band is the least at one k-point, among the states within 0.1 eV of the edge.", "Values are capped at 50 mₑ. A heavier mass is only rough, and the interpolation's noise can make it far too light.", "Coordinates of k are in the reciprocal axes of the conventional cell.", "The remaining notes are on the crystal's structure and ground state.", "In a crystal of molecules, the gap in r²SCAN+rVV10 was typically 35 to 45% narrower than by G₀W₀ in our tests."], "values": {"electron_mass_mₑ": 4.8, "electron_masses_by_direction_mₑ": {"at 12° from [011]": 2.0, "at 14° from [110]": 9.3, "at 14° from [1−11]": "over 50"}, "electron_density_of_states_mass_mₑ": 7.7, "effective_density_of_conduction_states_at_300_K_per_cm3": 5.4e+20, "conduction_bottom_at": "zone-boundary point k = (0.5, 0, 0)", "distance_to_the_next_conduction_band_eV": 0.21, "hole_mass_mₑ": 7.0, "hole_masses_by_direction_mₑ": {"at 4° from a": 3.0, "at 12° from [011]": 13, "at 3° from [01−1]": "over 50"}, "hole_density_of_states_mass_mₑ": 8.2, "effective_density_of_valence_states_at_300_K_per_cm3": 5.9e+20, "valence_top_at": "zone-boundary point k = (0.5, 0, 0)", "distance_to_the_next_valence_band_eV": 0.2}, "structure": {"cell": {"a": 7.093, "b": 8.525, "c": 9.135, "alpha": 96.81, "beta": 95.9, "gamma": 91.75}, "sites": [["C", "2i", 0.1023, 0.4215, 0.322], ["C", "2i", 0.1103, 0.2703, 0.366], ["C", "2i", 0.1409, 0.4469, 0.1814], ["C", "2i", 0.1529, 0.1447, 0.2666], ["C", "2i", 0.1878, 0.3208, 0.0818], ["C", "2i", 0.193, 0.1663, 0.1224], ["C", "2i", 0.241, 0.0362, 0.0168], ["C", "2i", 0.2701, 0.8844, 0.0602], ["C", "2i", 0.2987, 0.9389, 0.7708], ["C", "2i", 0.3057, 0.9614, 0.6211], ["C", "2i", 0.3162, 0.7627, 0.9614], ["C", "2i", 0.3311, 0.786, 0.813], ["C", "2i", 0.3493, 0.8378, 0.5211], ["C", "2i", 0.3751, 0.6617, 0.7076], ["C", "2i", 0.386, 0.6879, 0.5634], ["H", "2i", 0.0636, 0.5207, 0.3968], ["H", "2i", 0.0781, 0.2504, 0.4758], ["H", "2i", 0.1313, 0.5631, 0.1456], ["H", "2i", 0.1493, 0.0272, 0.3003], ["H", "2i", 0.2577, 0.8656, 0.1735], ["H", "2i", 0.2785, 0.0749, 0.5843], ["H", "2i", 0.3421, 0.6468, 0.995], ["H", "2i", 0.3581, 0.8567, 0.4069], ["H", "2i", 0.3984, 0.5463, 0.7433], ["H", "2i", 0.4201, 0.5947, 0.4806], ["B", "2i", 0.2348, 0.2327, 0.8241], ["O", "2i", 0.2315, 0.3516, 0.9496], ["N", "2i", 0.2592, 0.0614, 0.8754], ["F", "2i", 0.0648, 0.2261, 0.7304], ["F", "2i", 0.3873, 0.2718, 0.749]], "relaxed_in": "r²SCAN+rVV10", "starting_structure": "a measured one from the Crystallography Open Database"}, "ground_state": {"method": "r²SCAN+rVV10", "program": "dft", "energy_above_hull_meV_per_atom": 175, "magnetic_order": "none"}, "notes_on_the_results": {"notes": ["Electrons, whose edge lies at the zone-boundary point k = (0.5, 0, 0): 1.97 mₑ at 12° from [011], 9.27 at 14° from [110] and 83 at 14° from [1−11], with a harmonic mean of 4.78. Their density-of-states mass, with all bands and valleys, is 7.71 mₑ. At the edge's own wavevector, the next band lies 0.35 eV higher. Among the states within 0.1 eV of the edge, that vertical distance falls to about 0.21 eV.", "Holes, whose edge lies at the zone-boundary point k = (0.5, 0, 0): 3.01 mₑ at 4° from a, 13.1 at 12° from [011] and 54 at 3° from [01−1], with a harmonic mean of 7.02. Their density-of-states mass, with all bands and valleys, is 8.17 mₑ. At the edge's own wavevector, the next band lies 0.43 eV lower. Among the states within 0.1 eV of the edge, that vertical distance falls to about 0.20 eV.", "The remaining notes are on the crystal's structure and ground state.", "Its volume ends 8% smaller than in the measured structure from which it began. The calculation leaves out thermal and zero-point expansion."], "on_the_method": {"known_error": "We have no test on crystals of molecules or on bands as narrow as its electrons' and holes', whose masses depend strongly on the functional, and whose real carriers often hop as small polarons."}}, "run_times": {"this_property": ["r²SCAN+rVV10 single point with band energies, 6 runs (60 atoms, 24 k-points): from 8 s (bands at 1 k-point) to 60 s (bands at 320 k-points) on 16 vCPUs, summing to 3.5 min.", "BoltzTraP2, band interpolation and Boltzmann transport (60 atoms, 4 bands, 536 irreducible k-points): 4 s on 4 vCPUs (Intel Xeon).", "Together these used 56 vCPU-minutes."]}}